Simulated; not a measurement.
{"formula": "SiAs2", "space_group": "Pbam", "property": "point defect", "of": {"defect": "Sn on As's site", "site": ["As", "4h", 0.0983, 0.6141, 0.5]}, "method": {"name": "DD-RSH-CAM supercell at one k-point, with the atoms held where r²SCAN+rVV10 left them after a search in PBEsol, and corrected for its size", "program": "VASP 6.6.1, with our DFT code for the band gap and the permittivities, and pydefect 0.10.1 for the correction", "known_error": "Four deep acceptors' levels were 0.4 to 1.2 eV deeper than measured."}, "notes": ["Only the nearest neighbours are listed, so longer bonds may be left out.", "The remaining notes are on the crystal's structure and ground state.", "The gap in r²SCAN+rVV10 is typically 20 to 30% too narrow, by our tests."], "caution": "Some of these results are doubtful; see the notes after them.", "structure": {"cell": {"a": 10.171, "b": 15.047, "c": 3.65}, "sites": [["Si", "4g", 0.0918, 0.1462, 0], ["Si", "4h", 0.1897, 0.7641, 0.5], ["As", "4g", 0.1671, 0.2942, 0], ["As", "4g", 0.2277, 0.5449, 0], ["As", "4h", 0.0472, 0.8896, 0.5], ["As", "4h", 0.0983, 0.6141, 0.5]], "relaxed_in": "r²SCAN+rVV10", "starting_structure": "a calculated one from the Materials Project"}, "values": {"host_band_gap_eV": 1.52, "stable_charges": [0, -1], "further_charges_may_be_stable": true, "transition_levels": [{"charges": "0/-1", "above_valence_band_eV": 0.62, "below_conduction_band_eV": 0.9}]}, "ground_state": {"method": "r²SCAN+rVV10", "program": "our DFT code", "energy_above_hull_meV_per_atom": 0, "magnetic_order": "none"}, "notes_on_the_results": {"notes": ["Charges from +1 to −1 were calculated, in a supercell of 72 atoms whose images lie 10.2 Å apart. There, at one mean-value k-point, away from Γ, VASP relaxed nine defect structures with PBEsol, and then, with r²SCAN+rVV10, the best at each charge that the defect held. A relaxation stops, often at its first step in the second functional, once it is predicted to gain under 4 meV more in the first or 8 meV in the second, and that gain is counted. One that runs out of steps may have up to 50 meV left. The size correction (after Kumagai and Oba) uses a static permittivity of 9.1 to 12.5 by axis. Of three sites it is on the one that is lowest at a charge of −1, by 0.57 and 0.67 eV in PBEsol. Its other charges were started only there, and on another site its levels may differ. Of the four sites that As has, only three were calculated.", "VASP then ran DD-RSH-CAM on three of the defect's structures and on the perfect cell, with the atoms held. Those are the states that were stable in r²SCAN or might become so, and the hybrid hasn't tested any other charge. The valence-band top is the perfect cell's highest level, moved by r²SCAN's step from its k-point to the true top, and the gap of 1.5 eV is DD-RSH-CAM's by our DFT code. DD-RSH-CAM's share of exact exchange falls from 100% at short range to 10% at long range, which is the inverse of the crystal's electronic permittivity, and is half way between at 0.4 Å.", "A carrier is widely spread in the hybrid. In so small a cell its exchange with itself and the size correction then make its level too deep, so that isn't settled.", "A charge of +1 isn't counted, since its last carriers are probably the band's own, which only so small a cell holds near the defect.", "As the Fermi level rises through the gap, the defect's charge seems to go from +1 to 0, then −1. (+1/0) isn't settled, and came out 0.21 eV above the valence-band top and 1.31 eV below the conduction-band bottom. (0/−1) lies 0.62 eV above the valence-band top and 0.90 eV below the conduction-band bottom.", "Counting from the valence-band top, the study from r²SCAN+rVV10's energies, in HSE06's gap of 1.5 eV, has (0/−1) at 0.54 eV. That puts (0/−1) 0.96 eV below HSE06's conduction-band bottom.", "At a charge of −1, it has 1 Si at 2.70 Å and 2 As at 2.70 Å, where As had 1 Si at 2.44 Å and 2 As at 2.48 Å, and lies 0.4 Å off the site. At a charge of 0, with one unpaired electron and 42% of the atoms' spin on one Sn, it has 1 Si at 2.64 Å and 2 As at 2.67 Å, where As had 1 Si at 2.44 Å and 2 As at 2.48 Å. At a charge of +1, it has 1 Si at 2.61 Å and 2 As at 2.67 Å, where As had 1 Si at 2.44 Å and 2 As at 2.48 Å.", "At a charge of +1 a carrier has a wide orbital, which in so small a cell gains up to 0.15 eV too much by exchange with itself, so it may be bound that much less."]}, "run_times": {"this_property": ["Our DFT code, r²SCAN DFPT permittivity and Born charges with their ground state (24 atoms, 40 k-points, further k-points of its own for the field's response): 92 s on 16 vCPUs (AMD EPYC).", "Our DFT code, RPA@r²SCAN dielectric matrix at one q-point with its ground state (24 atoms, 3 k-points, 2,330 empty bands, 100 eV screening cutoff): 2.1 min on 16 vCPUs (AMD EPYC).", "Our DFT code, DD-RSH-CAM single point (24 atoms, 32 k-points): 3.9 min on 32 vCPUs (AMD EPYC).", "Our DFT code, DD-RSH-CAM's screened stand-in single point with band energies (24 atoms, 32 k-points, bands at 2 k-points): 5.7 min on 32 vCPUs (Intel Xeon).", "Our DFT code, r²SCAN single point (24 atoms, 20 k-points): 8 s on 16 vCPUs (AMD EPYC).", "Our DFT code, r²SCAN single point (24 atoms, 72 k-points): 31 s on 4 vCPUs (Intel Xeon 6975P-C).", "Our DFT code, r²SCAN single point with band energies, 4 runs (24 atoms): from 23 s (20 k-points, bands at 15 k-points) to 31 s (20 k-points, bands at 7 k-points) on 4 vCPUs, summing to 1.9 min.", "Our DFT code, HSE06 single point with band energies (24 atoms, 32 k-points, bands at 2 k-points): 4.0 min on 32 vCPUs (AMD EPYC).", "Our DFT code, r²SCAN DFPT Γ-point phonons, permittivity and Born charges with their ground state (24 atoms, 40 k-points, further k-points of its own for the field's response): 4.3 min on 16 vCPUs (AMD EPYC).", "pydefect, finite-size charge corrections, 10 runs: 2 to 3 s each on 4 vCPUs, summing to 27 s.", "Its runs, timed or not, include those on the perfect crystal, and the semilocal search for the defect's structures."]}}